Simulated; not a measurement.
{"formula": "Ca2CuIrO6", "space_group": "P-1", "property": "magnetic ground state among collinear orders", "method": {"name": "r²SCAN+U (U = 3 eV on Cu)", "program": "dft", "known_error": "It can choose the wrong order, or give one to a crystal that really has none, and on three antiferromagnets of divalent Cu in our tests, r²SCAN with a U made the strongest coupling 1.3 to 1.9 times the measured one. Its competing phases and elements may have used any of our builds. Put on one zero, their energies agreed within 0.13 meV per atom in nine of ten, but about one magnetic run in fifty ended in another state."}, "notes": ["The moments are spins alone, and a site's is that within a sphere whose radius is about 0.4 of its atom's shortest bond. That holds only a third to three quarters of a 4d or 5d ion's spin.", "A label such as O1 counts that element's sites, in the structure's order.", "The values with spin–orbit coupling rest on a further run, with no atom moved and the spins started along c. All the others leave it out.", "With spin–orbit coupling a gap in r²SCAN+U is usually too narrow, so it needn't be nearer the real one than the gap without.", "The magnetic orders were compared without spin–orbit coupling, which is strong on Ir, and can change which is lowest.", "Where Cu is beyond divalent, the gap and the moments can be false: r²SCAN with a U gave both to LaCuO₃, whose films are paramagnetic metals (Wang et al., arXiv:2504.07369, 2025)."], "caution": "Some of these results are doubtful; see the notes after them.", "values": {"magnetic_order": "antiferromagnetic", "kind_of_order_is_decided_in_this_method": true, "net_moment_μB_per_formula_unit": 0.0, "site_moments_μB": {"Cu": [0.65, -0.65], "Ir": [1.09, -1.09], "O1": [0.11, -0.11], "O2": [0.2, -0.2], "O3": [0.08, -0.08]}, "with_spin_orbit": {"sizes_of_spin_moments_μB": {"Cu": 0.65, "Ir": 1.02, "O": {"from": 0.07, "to": 0.19}}}, "without_it_on_the_same_k_points": {"sizes_of_spin_moments_μB": {"Cu": 0.65, "Ir": 1.09, "O": {"from": 0.08, "to": 0.2}}}, "list_of_orders": [{"order": "the ground state's order (spins opposed in all of the Cu–Ir pairs at 3.75 Å, none at 4.14 Å and none of the Cu–Cu pairs at 5.28 Å)", "energy_meV_per_magnetic_atom": -41}, {"order": "spins opposed in 3/4 of the Cu–Ir pairs at 3.75 Å, none at 4.14 Å and half of the Cu–Cu pairs at 5.28 Å", "energy_meV_per_magnetic_atom": -39}, {"order": "spins opposed in half of the Cu–Ir pairs at 3.75 Å, half at 4.14 Å and all of the Cu–Cu pairs at 5.28 Å", "energy_meV_per_magnetic_atom": -33}, {"order": "Cu opposed to Ir (spins opposed in all of the Cu–Ir pairs at 3.75 Å, all at 4.14 Å and none of the Cu–Cu pairs at 5.28 Å)", "energy_meV_per_magnetic_atom": -24}, {"order": "parallel spins", "energy_meV_per_magnetic_atom": 0}]}, "structure": {"cell": {"a": 5.24, "b": 5.309, "c": 5.575, "alpha": 118.41, "beta": 117.17, "gamma": 90}, "sites": [["Ca", "2i", 0.2346, 0.7259, 0.4602], ["Cu", "1a", 0, 0, 0], ["Ir", "1e", 0.5, 0.5, 0], ["O", "2i", 0.1824, 0.6836, 0.9871], ["O", "2i", 0.2377, 0.2067, 0.5551], ["O", "2i", 0.3625, 0.2681, 0.1237]], "relaxed_in": "r²SCAN+U (U = 3 eV on Cu)", "starting_structure": "a calculated one from the Alexandria database"}, "ground_state": {"method": "r²SCAN+U", "program": "dft", "energy_above_hull_meV_per_atom": 28}, "notes_on_the_results": {"notes": ["By their coarse meshes of k-points, the list's energies can be several meV off.", "Another structure of this formula, one from the Materials Project in space group P2_1/c, lies 26 meV per atom below the crystal.", "Spins are opposed in all of the Cu–Ir pairs at 3.73 Å and in none at 4.19 Å. The pairs that O bridges at over 140° are Cu–O–Ir at 3.73 Å (143 to 153°), all opposed; and Cu–O–Ir at 4.19 Å (157°), all parallel.", "This is the lowest state found from 14 collinear starts. The list's distances and energies, per Cu or Ir atom, are from rougher runs with fewer k-points, on the structure relaxed from parallel spins. With the two compared states relaxed and with the full k-points, this state lies 45 meV per Cu or Ir atom below parallel spins. The list leaves out further states, from −33 up. In the list, the state at 0 is a metal.", "The electrons with a U may settle in several states, and this is the lowest that a search found in this cell.", "The crystal has moments on Ir, which has no U, and in our tests on such compounds the gap in r²SCAN+U was typically a third of HSE06's."]}}